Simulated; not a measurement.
{"what": "The passage of one Re atom through monolayer 1H-WS₂ with no defect.", "series": ["Metals through monolayer 1H-WS₂ with no defect (the metal changes)", "Re through openings in monolayer 1H-WS₂ (the opening changes)", "Re through sheets with no defect (the sheet changes)"], "method": "Plane-wave PAW DFT in our DFT code, with a smooth cutoff about 420 eV, Gaussian smearing of 0.01 eV, a dipole correction and a search for lower electronic states at each minimum and top. Structures, and every value that names no other method, are from r²SCAN+rVV10 on Γ alone, at its own lattice constant. The values of HSE06+rVV10, rev-vdW-DF2, RPBE are single points at those structures, and not their own minima or saddles. HSE06's rVV10 has our DFT code's own fitted damping. RPBE has no dispersion. VASP 6.6.1 repeated r²SCAN+rVV10's single points with its own PAW datasets, at 600 eV. Each value under energies includes the change that r²SCAN+rVV10 gave on a Γ-centred 3×3 k-mesh. The periodic cell is neutral, with one guest, and the sheet free-standing, with no substrate, metal film or field. Energies are static, with no zero-point or thermal terms, and with collinear spin and no spin–orbit coupling.", "search": "The learned potential PET-MAD-S 1.6 proposed the structures: it dropped the atom on up to ten spots of each face (or of one, where they're alike) and put it at 16 random places in the sheet, all within 2.4 Å of the cell's middle, and relaxed 14 ways through, of which 3 had their minima relaxed in DFT. The minima and tops given here were then relaxed in r²SCAN+rVV10, with every atom free and the cell fixed, the tops by a climbing elastic band. The atom was also dropped on any of the usual sites that those lacked in r²SCAN+rVV10 itself. The path is the lowest over all those hops, which may be joined through copies by symmetry. Hops that looked far lower than the highest weren't climbed. No path was tried on which the atom stays behind in place of one of the sheet's, so a lower route may exist.", "lab_check": "The barriers are unchecked, as we found no measured one for a metal's passage through a known opening. Against related measurements, mostly on supported sheets or bulk crystals, r²SCAN+rVV10 missed two of our marks. Taking a top under the free atom's energy plus 0.3 eV as passable, it gave 4 of 5 reported outcomes (3 of them inferred with DFT's help), but not the only one that was blocked, Au at bilayer silica. For K on graphene it gave a binding 46% (0.46 eV) stronger, and a height just over 7% lower, than those on graphite, against marks of 25% and 7%. It met our marks on 6 bond lengths in graphene's holes (1.2% off on average; 4 are EXAFS fits of N-doped carbon powders) and on adatoms' sites and magnetism (5 of 6 right, but not Co's site).", "known_errors": "The search can miss a lower path or minimum. A second one, with other random starts and twice the effort, moved 5 of 58 random cases' barriers by over 0.1 eV: one down by 0.4 eV (53%), and four up by 8 to 14%. Another learned potential led DFT to a barrier over 0.1 eV lower in 2 of 27 (by 4 to 5%), and to such a deeper minimum in 1 of 28 (by 7% of its binding). Cells about twice as large moved 10 barriers by 0.05 eV on average (1.5% of their mean, but 45% of the smallest), and their binding energies by up to 7%, though the cases that depend most on the k-mesh weren't among them. In 4 cases VASP, on the same structures, differed by up to 0.02 eV in the barrier (at most 8%) and up to 0.13 eV in the binding energy (29% of that one).", "definitions": "A minimum counts if the guest has pulled none of the sheet's atoms from its place, or else only where no other was found. A landing is the lowest such one that an atom dropped from that side relaxed into, which can lie within the sheet, or at which the proposed paths stopped at over 2.1 Å from the middle on that side, if the way from there has the same top. A barrier is the path's top over that landing, so it leaves out the energy to get away again afterwards. The binding energy is the free atom's and the empty sheet's, less that of the deepest minimum that counts, which needn't lie on the path. A height is over the sheet's middle plane, as that lies about the atom. The solid metal is hcp Re.", "empty_sheet": {"cell": "W27S54", "unstrained_lattice_constant_A": 3.17, "faces_are_alike": true, "widest_straight_channel_radius_to_the_nuclei_A": 1.83, "cell_moment_muB": {"r²SCAN+rVV10": 0.0, "HSE06+rVV10": 0.0, "rev-vdW-DF2": 0.0, "RPBE": 0.0, "r²SCAN+rVV10 in VASP": 0.0}, "highest_filled_and_lowest_empty_level_from_the_upper_vacuum_eV": {"r²SCAN+rVV10": [-5.95, -3.98], "HSE06+rVV10": [-6.19, -3.83]}}, "free_atom_moment_muB": {"r²SCAN+rVV10": 5.0, "HSE06+rVV10": 5.0, "rev-vdW-DF2": 5.0, "RPBE": 5.0, "r²SCAN+rVV10 in VASP": 5.0}, "outcome": "A trap lies on the path, out of which the atom has to climb about 2.3 eV in r²SCAN+rVV10, more than the barrier from above. In r²SCAN+rVV10 the cell's moment is 3 μB at the upper landing and 1 at the top, so the barrier assumes that the spin changes freely on the way.", "energies": {"barrier_from_above_eV": {"r²SCAN+rVV10": 2.15, "HSE06+rVV10": 1.85, "rev-vdW-DF2": 2.18, "RPBE": 2.61, "r²SCAN+rVV10 in VASP": 2.14}, "binding_energy_eV": {"r²SCAN+rVV10": 1.33, "HSE06+rVV10": 1.05, "rev-vdW-DF2": 1.65, "RPBE": 0.54}, "top_over_the_free_atom_eV": {"r²SCAN+rVV10": 1.0, "HSE06+rVV10": 1.02, "rev-vdW-DF2": 0.83, "RPBE": 2.17}, "top_over_the_deepest_minimum_eV": {"r²SCAN+rVV10": 2.33, "HSE06+rVV10": 2.07, "rev-vdW-DF2": 2.48, "RPBE": 2.71, "r²SCAN+rVV10 in VASP": 2.33}, "deepest_minimum_over_the_solid_metal_eV": {"r²SCAN+rVV10": 6.63}, "top_over_the_solid_metal_eV": {"r²SCAN+rVV10": 8.96}}, "agreement": {"barrier_from_above": "The 4 functionals span 0.76 eV (35% of r²SCAN+rVV10's value), and agree on the sign.", "binding_energy": "The 4 functionals span 1.11 eV (83% of r²SCAN+rVV10's value), and agree on the sign.", "top_over_the_free_atom": "The 4 functionals span 1.34 eV (134% of r²SCAN+rVV10's value), and agree on the sign."}, "landing_from_above": {"height_A": 2.81, "nearest_neighbours_A": {"S": [2.23, 2.23, 2.23], "W": [2.85]}, "guest_hirshfeld_moment_muB": 1.78, "guest_bader_charge_e": 0.59, "largest_move_of_a_sheet_atom_A": 0.06, "cell_moment_muB": {"r²SCAN+rVV10": 3.0, "HSE06+rVV10": 3.0, "rev-vdW-DF2": 3.0, "RPBE": 3.0, "r²SCAN+rVV10 in VASP": 3.0}, "highest_filled_and_lowest_empty_level_from_the_upper_vacuum_eV": {"r²SCAN+rVV10": [-4.97, -4.27], "HSE06+rVV10": [-5.2, -4.0]}}, "deepest_minimum": {"height_A": 1.48, "nearest_neighbours_A": {"S": [2.27, 2.27, 2.54, 2.56], "W": [2.28, 2.84, 2.84]}, "guest_hirshfeld_moment_muB": 0.32, "guest_bader_charge_e": 0.49, "sheet_bonds_opened": ["S–W from 2.41 to 3.53 Å", "S–W from 2.41 to 3.53 Å"], "largest_move_of_a_sheet_atom_A": 0.76, "cell_moment_muB": {"r²SCAN+rVV10": 1.0, "HSE06+rVV10": 1.0, "rev-vdW-DF2": 1.0, "RPBE": 1.0, "r²SCAN+rVV10 in VASP": 1.0}, "highest_filled_and_lowest_empty_level_from_the_upper_vacuum_eV": {"r²SCAN+rVV10": [-4.94, -4.52], "HSE06+rVV10": [-5.23, -4.35]}}, "top_of_the_path": {"height_A": 0.61, "nearest_neighbours_A": {"S": [2.26, 2.33, 2.35, 2.6], "W": [2.46, 2.58, 2.67]}, "guest_hirshfeld_moment_muB": 0.64, "guest_bader_charge_e": 0.64, "sheet_bonds_opened": ["S–W from 2.41 to 4.31 Å", "S–W from 2.41 to 3.39 Å"], "sheet_bonds_made": ["S–W from 3.98 to 2.57 Å", "S–W from 3.98 to 2.62 Å"], "largest_move_of_a_sheet_atom_A": 1.42, "cell_moment_muB": {"r²SCAN+rVV10": 1.0, "HSE06+rVV10": 1.0, "rev-vdW-DF2": 1.0, "RPBE": 1.0, "r²SCAN+rVV10 in VASP": 1.0}, "highest_filled_and_lowest_empty_level_from_the_upper_vacuum_eV": {"r²SCAN+rVV10": [-5.0, -4.46], "HSE06+rVV10": [-5.31, -4.35]}, "energy_of_bending_the_sheet_alone_eV": 8.14}, "lower_minimum_with_an_atom_of_the_sheet_out_of_its_place": {"under_the_deepest_that_counts_eV": 1.6, "height_A": 1.88, "from_the_axis_A": 1.13, "nearest_neighbours_A": {"S": [2.11, 2.45, 2.59], "W": [2.55, 2.61, 2.98]}, "sheet_bonds_opened": ["S–W from 2.41 to 4.40 Å", "S–W from 2.41 to 4.20 Å", "S–W from 2.41 to 3.78 Å"]}, "path": {"about": "From above to below, in r²SCAN+rVV10, without the finer mesh. Energies count from the landing from above, and the images' include the smearing's entropy.", "steps": [{"minimum_eV": 0.0, "height_A": 2.81, "nearest_neighbours_A": {"S": [2.23, 2.23, 2.23], "W": [2.85]}}, {"hop": "not climbed, as it looked far lower than the highest"}, {"minimum_eV": -0.28, "height_A": 1.48, "nearest_neighbours_A": {"S": [2.27, 2.27, 2.54, 2.56], "W": [2.28, 2.84, 2.84]}}, {"hop": "climbed", "top_eV": 2.04, "images_height_A": [1.48, 1.23, 1.01, 1.0, 0.61, 0.0], "images_eV": [-0.28, 0.69, 1.21, 1.62, 2.04, 1.65], "images_cell_moment_muB": [1.0, 1.0, 1.0, 1.0, 1.0, 1.0]}, {"minimum_eV": 1.65, "height_A": 0.0, "nearest_neighbours_A": {"S": [2.32, 2.32, 2.48, 2.48], "W": [2.39, 2.51, 2.54]}}, {"hop": "a copy of another by symmetry", "top_eV": 2.04, "images_height_A": [-0.0, -0.61, -1.0, -1.01, -1.23, -1.48], "images_eV": [1.65, 2.04, 1.62, 1.21, 0.69, -0.28], "images_cell_moment_muB": [1.0, 1.0, 1.0, 1.0, 1.0, 1.0]}, {"minimum_eV": -0.28, "height_A": -1.48, "nearest_neighbours_A": {"S": [2.27, 2.27, 2.54, 2.56], "W": [2.28, 2.84, 2.84]}}, {"hop": "not climbed, as it looked far lower than the highest"}, {"minimum_eV": 0.0, "height_A": -2.81, "nearest_neighbours_A": {"S": [2.23, 2.23, 2.23], "W": [2.85]}}], "higher_paths_tops_eV": [2.4, 2.45]}, "structures": {"about": "Cartesian positions in Å, from r²SCAN+rVV10, of the guest and of 24 of the sheet's atoms about its way.", "cell": [[14.265, 8.236, 0.0], [-14.265, 8.236, 0.0], [0.0, 0.0, 17.0]], "empty": ["W 3.17 1.83 0.00", "W 0.00 1.83 0.00", "S 1.59 0.92 1.56", "S 1.59 0.92 -1.56", "S 0.00 3.66 1.56", "S 0.00 3.66 -1.56", "W -3.17 -3.66 0.00", "S -1.58 -4.58 1.56", "S -1.59 -4.58 -1.56", "W 0.00 -3.66 0.00", "W -1.58 -0.92 0.00", "S 0.00 -1.83 1.56", "S 0.00 -1.83 -1.56", "W 1.59 -0.92 0.00", "S 3.17 -1.83 1.56", "S 3.17 -1.83 -1.56", "W -4.76 -0.92 0.00", "S -3.17 -1.83 1.56", "S -3.17 -1.83 -1.56", "S -4.76 0.92 1.56", "S -4.76 0.92 -1.56", "W -3.17 1.83 0.00", "S -1.58 0.92 1.56", "S -1.58 0.92 -1.56"], "landing_from_above": ["Re -1.59 -0.92 2.81", "W 3.17 1.83 0.00", "W 0.02 1.83 0.00", "S 1.58 0.91 1.57", "S 1.59 0.92 -1.57", "S 0.01 3.67 1.56", "S 0.00 3.67 -1.57", "W -3.16 -3.67 0.00", "S -1.58 -4.57 1.57", "S -1.58 -4.58 -1.57", "W -0.01 -3.67 0.00", "W -1.59 -0.92 -0.04", "S 0.04 -1.85 1.61", "S 0.01 -1.83 -1.56", "W 1.59 -0.90 0.00", "S 3.18 -1.83 1.56", "S 3.18 -1.83 -1.57", "W -4.76 -0.90 0.00", "S -3.21 -1.85 1.61", "S -3.18 -1.83 -1.56", "S -4.75 0.91 1.57", "S -4.76 0.92 -1.57", "W -3.19 1.83 0.00", "S -1.59 0.96 1.61", "S -1.58 0.92 -1.56"], "deepest_minimum": ["Re -0.77 -0.44 1.51", "W 3.11 1.79 0.14", "W -0.12 2.00 0.22", "S 1.44 0.83 1.76", "S 1.46 0.84 -1.29", "S -0.02 3.86 1.66", "S 0.00 3.67 -1.51", "W -3.14 -3.66 -0.08", "S -1.59 -4.60 1.51", "S -1.55 -4.59 -1.61", "W 0.06 -3.75 0.01", "W -1.69 -0.98 -0.51", "S 0.45 -2.30 1.96", "S 0.16 -1.92 -1.58", "W 1.67 -1.11 0.21", "S 3.33 -1.95 1.66", "S 3.18 -1.83 -1.51", "W -4.74 -0.89 -0.08", "S -2.96 -1.71 1.39", "S -3.39 -1.96 -1.83", "S -4.78 0.92 1.51", "S -4.75 0.96 -1.61", "W -3.22 1.92 0.01", "S -1.77 1.54 1.96", "S -1.58 1.10 -1.58"], "top_of_the_path": ["Re -0.52 -0.50 0.75", "W 3.16 1.77 0.04", "W 0.02 2.03 0.06", "S 1.55 0.81 1.64", "S 1.59 0.82 -1.44", "S 0.01 3.82 1.60", "S 0.04 3.74 -1.60", "W -3.20 -3.74 0.02", "S -1.61 -4.60 1.63", "S -1.53 -4.53 -1.49", "W 0.08 -3.74 0.17", "W -2.82 -0.22 -0.07", "S 0.46 -2.12 1.98", "S 0.01 -1.76 -1.14", "W 1.91 -1.13 0.12", "S 3.46 -1.97 1.67", "S 3.31 -1.92 -1.60", "W -5.10 -1.22 -0.05", "S -3.34 -1.90 1.57", "S -3.31 -1.94 -1.62", "S -4.66 0.81 1.40", "S -4.67 0.83 -1.59", "W -3.16 2.25 -0.08", "S -1.69 1.31 1.69", "S -1.57 1.17 -1.56"]}, "run_times": ["relaxation with r²SCAN+rVV10 in our DFT code (3 atoms): 5 s on 8 vCPUs (AMD EPYC).", "starting structures, relaxed by the learned potential PET-MAD-S 1.6 (81 atoms): 47 s on 4 vCPUs (AMD EPYC).", "r²SCAN+rVV10 relaxations in our DFT code, with searches for lower electronic states, 14 runs (81 to 82 atoms): 54 to 981 s each on 16 vCPUs (AMD EPYC, Intel Xeon).", "a search for resting places and paths, by the learned potential PET-MAD-S 1.6 (82 atoms): 3,057 s on 8 vCPUs (AMD EPYC).", "r²SCAN+rVV10 climbing elastic band in our DFT code, with a search for lower electronic states at its top, 8 runs (82 atoms): 744 to 2,908 s each on 16 vCPUs (AMD EPYC).", "single points in our DFT code, with searches for lower electronic states, by r²SCAN+rVV10, rev-vdW-DF2, RPBE, 5 runs (1 to 82 atoms): 47 to 677 s each on 16 vCPUs (AMD EPYC, Intel Xeon).", "HSE06+rVV10 single point in our DFT code, started from r²SCAN+rVV10's, with searches for lower electronic states, 5 runs (1 to 82 atoms): 14 to 33 s each on one H200.", "single points in our DFT code, with searches for lower electronic states, by r²SCAN+rVV10 (81 atoms): 288 s on 16 vCPUs (AMD EPYC).", "r²SCAN+rVV10 relaxation of the solid metal in our DFT code (2 atoms): 32 s on 8 vCPUs (AMD EPYC)."]}